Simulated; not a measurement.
{"material": "Tl(0001) on TiSi₂(111) (C54 structure)", "family": "metal films on silicides and a germanide", "design": {"metal": "Tl(0001)", "substrate": "TiSi2(111)"}, "interface": "Tl(0001) on TiSi₂(111) (C54 structure)", "metal_structure": "hcp", "model": "A clean film on a clean face, at 0 K. It is strained to a common cell with at least six of its atoms to a layer, and never to a smaller one or a multiple of that, even where the two lattices match, so it usually meets the face at many different sites. The work of adhesion is the work to part them, or twice the metal's surface energy if that is less. The contact angle follows from it by the Young–Dupré equation.", "method": "r²SCAN+rVV10 with PAW at 450 eV, in the DFT code. The learned potential PET-MAD searched for the face's reconstruction and the film's placing, and DFT relaxed the lowest that it found, with the ceramic's lower half held and the film's outer layers rigid. There is no dipole correction. Each material's crystal and surface energy, and an insulator's band edges, were calculated once beforehand, and aren't among this design's timed runs.", "check_against_measurements": {"summary": "No measurement of wetting was found for these crystals, so the values are unchecked. On insulating oxides and halides, the same method's changes were 0.73 J/m² off, against 0.84 for predicting none.", "properties": {}}, "work_of_adhesion_J_per_m2": 0.94, "work_to_part_J_per_m2": 1.03, "work_to_part_before_sides_relax_J_per_m2": 1.15, "work_to_part_by_PET_MAD_J_per_m2": 0.86, "given_back_as_sides_relax_J_per_m2": {"film": 0.11, "ceramic": 0.01}, "contact_angle_degrees": 0, "metal_surface_energy_J_per_m2": 0.47, "ceramic_surface_energy_mean_of_both_faces_J_per_m2": 1.87, "first_layer_above_highest_ceramic_atom_angstrom": 2.25, "first_layer_to_nearest_ceramic_atom": {"Tl–Si": {"least_angstrom": 2.86, "mean_angstrom": 3.0, "film_atoms": 11, "film_atoms_near_the_least": 10, "near_means_within_angstrom": 0.35}, "Tl–Ti": {"least_angstrom": 3.23, "mean_angstrom": 3.75, "film_atoms": 11, "film_atoms_near_the_least": 4, "near_means_within_angstrom": 0.35}}, "in_the_top_angstrom_of_a_cell_of_the_bare_face": "2 Si and 1 Ti", "area_angstrom2": 112.3, "film_principal_strains": [-0.0008, -0.0309], "angle_as_laid_between_film_shortest_in_plane_bond_and_face_shortest_repeat_degrees": 22.4, "k_mesh": [4, 2, 1], "crystals": ["TiSi₂ is indexed in Fddd, with a = 4.771 Å, b = 8.210 Å, c = 8.514 Å, as DFT relaxed it. It started from the Crystallography Open Database's entry 1532210, which PET-MAD relaxed first."], "structure_relaxed_by_PET_MAD": {"cell_angstrom": [[-3.549, 4.73, 0.0], [-16.64, -9.46, 0.0], [0.0, 0.0, 32.227]], "elements": ["Si", "Si", "Si", "Si", "Si", "Si", "Si", "Si", "Si", "Si", "Ti", "Ti", "Ti", "Ti", "Ti", "Ti", "Ti", "Ti", "Ti", "Ti", "Si", "Si", "Si", "Si", "Si", "Si", "Si", "Si", "Si", "Si", "Si", "Si", "Si", "Si", "Si", "Si", "Si", "Si", "Si", "Si", "Ti", "Ti", "Ti", "Ti", "Ti", "Ti", "Ti", "Ti", "Ti", "Ti", "Si", "Si", "Si", "Si", "Si", "Si", "Si", "Si", "Si", "Si", "Si", "Si", "Si", "Si", "Si", "Si", "Si", "Si", "Si", "Si", "Ti", "Ti", "Ti", "Ti", "Ti", "Ti", "Ti", "Ti", "Ti", "Ti", "Si", "Si", "Si", "Si", "Si", "Si", "Si", "Si", "Si", "Si", "Tl", "Tl", "Tl", "Tl", "Tl", "Tl", "Tl", "Tl", "Tl", "Tl", "Tl", "Tl", "Tl", "Tl", "Tl", "Tl", "Tl", "Tl", "Tl", "Tl", "Tl", "Tl", "Tl", "Tl", "Tl", "Tl", "Tl", "Tl", "Tl", "Tl", "Tl", "Tl", "Tl", "Tl", "Tl", "Tl", "Tl", "Tl", "Tl", "Tl", "Tl", "Tl", "Tl", "Tl"], "positions_angstrom": [[-14.365, -2.09, 5.5], [-9.618, -2.09, 5.5], [-4.87, -2.09, 5.5], [-3.672, 2.64, 5.5], [-15.564, -6.82, 5.5], [-13.086, -4.016, 6.138], [-8.339, -4.016, 6.138], [-7.14, 0.714, 6.138], [-2.392, 0.714, 6.138], [-17.834, -4.016, 6.138], [-11.929, -1.746, 6.47], [-7.182, -1.746, 6.47], [-5.983, 2.984, 6.47], [-17.876, -6.477, 6.47], [-13.128, -6.477, 6.47], [-10.757, -4.522, 7.251], [-9.558, 0.208, 7.251], [-4.811, 0.208, 7.251], [-16.703, -9.253, 7.251], [-15.505, -4.522, 7.251], [-14.299, -2.315, 7.841], [-9.552, -2.315, 7.841], [-4.804, -2.315, 7.841], [-3.605, 2.415, 7.841], [-15.498, -7.046, 7.841], [-11.909, -0.378, 8.609], [-7.161, -0.378, 8.609], [-2.414, -0.378, 8.609], [-17.855, -5.108, 8.609], [-13.107, -5.108, 8.609], [-11.986, -2.9, 8.888], [-7.238, -2.9, 8.888], [-6.039, 1.83, 8.888], [-17.932, -7.63, 8.888], [-16.733, -2.9, 8.888], [-10.793, -5.669, 9.843], [-9.595, -0.939, 9.843], [-4.847, -0.939, 9.843], [-3.648, 3.791, 9.843], [-15.541, -5.669, 9.843], [-14.312, -3.48, 10.164], [-9.564, -3.48, 10.164], [-8.366, 1.25, 10.164], [-3.618, 1.25, 10.164], [-15.511, -8.21, 10.164], [-11.951, -1.568, 11.081], [-7.201, -1.568, 11.079], [-6.002, 3.163, 11.082], [-17.898, -6.3, 11.082], [-13.149, -6.297, 11.084], [-11.908, -4.109, 11.4], [-10.711, 0.62, 11.396], [-5.959, 0.619, 11.402], [-1.214, 0.622, 11.402], [-16.655, -4.111, 11.4], [-14.282, -2.139, 12.377], [-9.531, -2.142, 12.374], [-4.782, -2.144, 12.37], [-3.587, 2.588, 12.381], [-15.478, -6.872, 12.374], [-14.366, -4.636, 12.623], [-9.615, -4.644, 12.623], [-8.422, 0.089, 12.611], [-3.668, 0.088, 12.626], [-19.114, -4.647, 12.621], [-11.968, -2.736, 13.401], [-7.22, -2.742, 13.403], [-6.02, 1.996, 13.401], [-17.916, -7.466, 13.409], [-13.165, -7.469, 13.403], [-10.742, -0.517, 14.002], [-5.994, -0.524, 13.988], [-1.249, -0.514, 14.013], [-16.693, -5.246, 13.998], [-11.943, -5.246, 14.004], [-14.312, -3.332, 14.803], [-9.565, -3.336, 14.783], [-8.377, 1.386, 14.782], [-3.615, 1.385, 14.804], [-15.51, -8.069, 14.775], [-13.169, -1.07, 15.103], [-8.399, -1.091, 15.052], [-3.675, -1.098, 15.088], [-19.109, -5.808, 15.103], [-14.362, -5.811, 15.057], [-11.886, -3.02, 15.778], [-7.153, -3.023, 15.79], [-5.986, 1.631, 15.763], [-17.814, -7.733, 15.794], [-16.665, -3.018, 15.784], [-24.579, -4.61, 17.86], [-27.86, -3.3, 18.162], [-30.427, -5.56, 17.494], [-33.25, -7.669, 18.39], [-35.802, -9.845, 17.701], [-22.019, -2.353, 18.483], [-27.305, -6.594, 18.416], [-29.95, -8.964, 17.881], [-36.158, -6.234, 18.193], [-38.928, -8.483, 17.987], [-24.948, -1.032, 17.518], [-21.866, -4.33, 21.145], [-24.989, -2.963, 20.881], [-27.684, -5.088, 21.247], [-30.378, -7.278, 20.874], [-33.085, -9.466, 21.23], [-35.798, -11.564, 20.988], [-24.565, -6.384, 21.107], [-30.798, -3.894, 21.106], [-33.501, -5.938, 21.161], [-36.203, -8.177, 21.039], [-22.29, -0.754, 21.235], [-23.77, -4.759, 23.969], [-26.897, -3.469, 23.969], [-29.599, -5.619, 23.969], [-32.302, -7.769, 23.969], [-35.005, -9.919, 23.969], [-21.068, -2.609, 23.969], [-26.473, -6.909, 23.969], [-29.176, -9.059, 23.969], [-35.428, -6.479, 23.969], [-38.131, -8.629, 23.969], [-24.194, -1.319, 23.969], [-21.828, -4.472, 26.727], [-24.954, -3.182, 26.727], [-27.656, -5.332, 26.727], [-30.359, -7.482, 26.727], [-33.062, -9.632, 26.727], [-35.765, -11.782, 26.727], [-24.53, -6.622, 26.727], [-30.782, -4.042, 26.727], [-33.485, -6.192, 26.727], [-36.188, -8.342, 26.727], [-22.251, -1.032, 26.727]]}, "structure_relaxed_by_DFT": {"cell_angstrom": [[-3.549, 4.73, 0.0], [-16.64, -9.46, 0.0], [0.0, 0.0, 32.227]], "elements": ["Si", "Si", "Si", "Si", "Si", "Si", "Si", "Si", "Si", "Si", "Ti", "Ti", "Ti", "Ti", "Ti", "Ti", "Ti", "Ti", "Ti", "Ti", "Si", "Si", "Si", "Si", "Si", "Si", "Si", "Si", "Si", "Si", "Si", "Si", "Si", "Si", "Si", "Si", "Si", "Si", "Si", "Si", "Ti", "Ti", "Ti", "Ti", "Ti", "Ti", "Ti", "Ti", "Ti", "Ti", "Si", "Si", "Si", "Si", "Si", "Si", "Si", "Si", "Si", "Si", "Si", "Si", "Si", "Si", "Si", "Si", "Si", "Si", "Si", "Si", "Ti", "Ti", "Ti", "Ti", "Ti", "Ti", "Ti", "Ti", "Ti", "Ti", "Si", "Si", "Si", "Si", "Si", "Si", "Si", "Si", "Si", "Si", "Tl", "Tl", "Tl", "Tl", "Tl", "Tl", "Tl", "Tl", "Tl", "Tl", "Tl", "Tl", "Tl", "Tl", "Tl", "Tl", "Tl", "Tl", "Tl", "Tl", "Tl", "Tl", "Tl", "Tl", "Tl", "Tl", "Tl", "Tl", "Tl", "Tl", "Tl", "Tl", "Tl", "Tl", "Tl", "Tl", "Tl", "Tl", "Tl", "Tl", "Tl", "Tl", "Tl", "Tl"], "positions_angstrom": [[-14.365, -2.09, 5.5], [-9.618, -2.09, 5.5], [-4.87, -2.09, 5.5], [-3.672, 2.64, 5.5], [-15.564, -6.82, 5.5], [-13.086, -4.016, 6.138], [-8.339, -4.016, 6.138], [-7.14, 0.714, 6.138], [-2.392, 0.714, 6.138], [-17.834, -4.016, 6.138], [-11.929, -1.746, 6.47], [-7.182, -1.746, 6.47], [-5.983, 2.984, 6.47], [-17.876, -6.477, 6.47], [-13.128, -6.477, 6.47], [-10.757, -4.522, 7.251], [-9.558, 0.208, 7.251], [-4.811, 0.208, 7.251], [-16.703, -9.253, 7.251], [-15.505, -4.522, 7.251], [-14.299, -2.315, 7.841], [-9.552, -2.315, 7.841], [-4.804, -2.315, 7.841], [-3.605, 2.415, 7.841], [-15.498, -7.046, 7.841], [-11.909, -0.378, 8.609], [-7.161, -0.378, 8.609], [-2.414, -0.378, 8.609], [-17.855, -5.108, 8.609], [-13.107, -5.108, 8.609], [-11.986, -2.9, 8.888], [-7.238, -2.9, 8.888], [-6.039, 1.83, 8.888], [-17.932, -7.63, 8.888], [-16.733, -2.9, 8.888], [-10.793, -5.669, 9.843], [-9.595, -0.939, 9.843], [-4.847, -0.939, 9.843], [-3.648, 3.791, 9.843], [-15.541, -5.669, 9.843], [-14.312, -3.48, 10.164], [-9.564, -3.48, 10.164], [-8.366, 1.25, 10.164], [-3.618, 1.25, 10.164], [-15.511, -8.21, 10.164], [-11.969, -1.566, 11.072], [-7.218, -1.567, 11.068], [-6.022, 3.166, 11.071], [-17.915, -6.298, 11.071], [-13.166, -6.295, 11.069], [-11.921, -4.107, 11.401], [-10.724, 0.624, 11.396], [-5.973, 0.625, 11.404], [-1.227, 0.624, 11.403], [-16.668, -4.106, 11.4], [-14.294, -2.136, 12.367], [-9.544, -2.137, 12.365], [-4.794, -2.139, 12.364], [-3.601, 2.594, 12.369], [-15.491, -6.867, 12.367], [-14.364, -4.647, 12.625], [-9.614, -4.656, 12.628], [-8.418, 0.078, 12.616], [-3.669, 0.082, 12.63], [-19.109, -4.658, 12.626], [-11.967, -2.735, 13.418], [-7.218, -2.742, 13.419], [-6.01, 1.998, 13.424], [-17.919, -7.464, 13.422], [-13.159, -7.467, 13.417], [-10.76, -0.529, 14.014], [-6.017, -0.525, 13.995], [-1.265, -0.521, 14.014], [-16.711, -5.253, 14.008], [-11.963, -5.252, 14.008], [-14.332, -3.336, 14.8], [-9.583, -3.34, 14.785], [-8.391, 1.38, 14.781], [-3.641, 1.385, 14.808], [-15.524, -8.074, 14.78], [-13.169, -1.079, 15.091], [-8.394, -1.1, 15.048], [-3.664, -1.102, 15.061], [-19.104, -5.819, 15.097], [-14.358, -5.818, 15.053], [-11.89, -3.032, 15.795], [-7.153, -3.04, 15.801], [-5.994, 1.628, 15.798], [-17.818, -7.766, 15.797], [-16.67, -3.03, 15.794], [-24.517, -4.634, 17.883], [-27.824, -3.362, 18.204], [-30.382, -5.576, 17.593], [-33.234, -7.671, 18.416], [-35.791, -9.838, 17.757], [-21.932, -2.388, 18.522], [-27.226, -6.626, 18.428], [-29.901, -8.958, 17.89], [-36.136, -6.223, 18.192], [-38.937, -8.494, 17.991], [-24.917, -1.101, 17.648], [-21.927, -4.377, 21.135], [-25.02, -2.967, 20.841], [-27.719, -5.098, 21.233], [-30.426, -7.29, 20.871], [-33.122, -9.5, 21.221], [-35.86, -11.589, 20.993], [-24.623, -6.395, 21.101], [-30.852, -3.928, 21.062], [-33.545, -5.946, 21.158], [-36.244, -8.2, 20.977], [-22.328, -0.754, 21.222], [-23.766, -4.739, 23.902], [-26.892, -3.449, 23.902], [-29.594, -5.599, 23.902], [-32.297, -7.75, 23.902], [-35.0, -9.9, 23.902], [-21.063, -2.589, 23.902], [-26.468, -6.889, 23.902], [-29.171, -9.04, 23.902], [-35.423, -6.459, 23.902], [-38.126, -8.61, 23.902], [-24.189, -1.299, 23.902], [-21.823, -4.453, 26.66], [-24.949, -3.163, 26.66], [-27.651, -5.313, 26.66], [-30.354, -7.463, 26.66], [-33.057, -9.613, 26.66], [-35.76, -11.763, 26.66], [-24.525, -6.603, 26.66], [-30.778, -4.023, 26.66], [-33.48, -6.173, 26.66], [-36.183, -8.323, 26.66], [-22.246, -1.012, 26.66]]}, "work_of_adhesion_is_capped": "The calculated work to part is larger than the metal's own work of cohesion, so the work of adhesion is the latter. The work to part is the interface's, and a margin of under about 0.1 J/m² doesn't settle which would break first.", "run_times": ["search of a film's placings with PET-MAD (134 atoms): 86 s on 16 vCPUs (AMD EPYC).", "r²SCAN+rVV10 relaxation of a slab, 5 runs (44 to 134 atoms): 87 to 390 s each on 16 vCPUs (AMD EPYC, Intel Xeon)."]}